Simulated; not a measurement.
{"formula": "HgVO3", "space_group": "P-1", "property": "Seebeck coefficient against doping and temperature", "of": {"carriers": "electrons"}, "method": {"name": "Boltzmann equation at a constant relaxation time, on r²SCAN's bands with spin–orbit coupling and without rVV10", "program": "The DFT code and BoltzTraP2 26.3.1", "known_error": "In our only tests with gaps over 1 eV in r²SCAN, on three oxides and TiCoSb, whose gaps reach 2.2 eV, it fell short of all 14 measured coefficients, typically by a third. Our checks add no k-points between the lines that a note describes, so a value can occasionally be off by several times what they show, above all where many bands cross near an edge, as in a supercell."}, "notes": ["Each mass is that of one parabolic band with as many electrons and the same conductivity or Seebeck coefficient.", "The values without an axis are for grains of all orientations side by side. In so low a symmetry the axes are the conductivity's principal ones, which are found anew at each doping and temperature.", "While one sign of carrier conducts, the coefficient depends on how the relaxation time changes with energy, and not on its length. The second set of values has scattering in proportion to the density of states, which in doped crystals missed measurements by more, nearly always falling short, and sometimes had the wrong sign.", "Doping only moves the Fermi level in the static crystal's bands, which is crude at 10²¹ per cm³. Phonon drag and polarons are left out, and whether the crystal can be so doped or so heated isn't calculated.", "The remaining notes are on the crystal's structure and ground state.", "In our tests on thirteen oxides of pentavalent V, the gap in r²SCAN was from 13% narrower than the measured one to 30% wider, and more often wider."], "caution": "Some of these results are doubtful; see the notes after them.", "values": {"net_doping_per_cm3": [1e+18, 1e+19, 1e+20, 1e+21], "seebeck_coefficient_microvolt_per_K": {"300 K": [-634, -436, -243, -86], "600 K": [-724, -526, -330, -146], "900 K": [-772, -574, -376, -185]}, "seebeck_coefficient_with_scattering_by_density_of_states_microvolt_per_K": {"300 K": [-576, -378, -188, -35], "600 K": [-663, -465, -269, -87], "900 K": [-715, -517, -319, -129]}, "seebeck_coefficient_by_axis_microvolt_per_K": {"best conducting": {"300 K": [-626, -428, -235, -73], "600 K": [-708, -510, -313, -128], "900 K": [-755, -557, -359, -167]}, "second": {"300 K": [-657, -459, -267, -108], "600 K": [-748, -549, -352, -160], "900 K": [-783, -584, -386, -188]}, "third": {"300 K": [-657, -460, -272, -136], "600 K": [-791, -593, -396, -213], "900 K": [-838, -639, -441, -245]}}, "conductivity_over_relaxation_time_1e18_per_ohm_m_s": {"300 K": [0.014, 0.14, 1.4, 11], "600 K": [0.011, 0.11, 1.0, 8.8], "900 K": [0.008, 0.079, 0.78, 6.9]}, "conductivity_over_relaxation_time_by_axis_1e18_per_ohm_m_s": {"best conducting": {"300 K": [0.033, 0.32, 3.1, 23], "600 K": [0.022, 0.22, 2.2, 17], "900 K": [0.015, 0.15, 1.5, 13]}, "second": {"300 K": [0.0072, 0.072, 0.72, 7.1], "600 K": [0.0066, 0.066, 0.66, 6.1], "900 K": [0.0053, 0.053, 0.53, 4.8]}, "third": {"300 K": [0.0029, 0.029, 0.28, 3.0], "600 K": [0.0032, 0.032, 0.32, 3.4], "900 K": [0.0033, 0.033, 0.33, 3.3]}}, "undoped_seebeck_coefficient_microvolt_per_K": {"900 K": 450}, "undoped_seebeck_coefficient_with_scattering_by_density_of_states_microvolt_per_K": {"900 K": 802}, "undoped_seebeck_coefficient_by_axis_microvolt_per_K": {"best conducting": {"900 K": 984}, "second": {"900 K": -655}, "third": {"900 K": -609}}, "undoped_conductivity_over_relaxation_time_1e18_per_ohm_m_s": {"900 K": 3e-05}, "undoped_conductivity_over_relaxation_time_by_axis_1e18_per_ohm_m_s": {"best conducting": {"900 K": 6e-05}, "second": {"900 K": 1.9e-05}, "third": {"900 K": 9.8e-06}}, "undoped_carriers_of_each_sign_per_cm3": {"900 K": 1200000000000000.0}, "fermi_level_above_the_conduction_band_bottom_eV": {"300 K": [-0.13, -0.07, 0.0, 0.1], "600 K": [-0.32, -0.2, -0.08, 0.07], "900 K": [-0.54, -0.36, -0.18, 0.02]}, "conductivity_mass_in_electron_masses": {"300 K": [2.0, 2.0, 2.0, 2.5], "600 K": [2.6, 2.6, 2.7, 3.2], "900 K": [3.5, 3.5, 3.6, 4.1]}, "seebeck_mass_in_electron_masses": {"300 K": [3.0, 3.0, 3.0, 3.0], "600 K": [3.0, 3.0, 3.0, 2.9], "900 K": [2.9, 2.9, 2.9, 2.8]}, "highest_power_factor_over_relaxation_time_1e10_W_per_m_K2_s": {"300 K": 10, "600 K": 19, "900 K": 23}, "doping_at_that_power_factor_per_cm3": {"300 K": 3e+20, "600 K": 7e+20, "900 K": 1e+21}, "seebeck_coefficient_at_that_power_factor_microvolt_per_K": {"300 K": -151, "600 K": -172, "900 K": -185}, "gap_of_these_bands_eV": 2.07}, "structure": {"cell": {"a": 3.565, "b": 4.663, "c": 8.658, "alpha": 92.25, "beta": 102.72, "gamma": 89.64}, "sites": [["Hg", "2i", 0.1402, 0.1843, 0.423], ["V", "2i", 0.327, 0.6233, 0.1355], ["O", "2i", 0.2003, 0.4814, 0.909], ["O", "2i", 0.3351, 0.9671, 0.1506], ["O", "2i", 0.4146, 0.5169, 0.3284]], "relaxed_in": "r²SCAN+rVV10", "starting_structure": "a calculated one from the Materials Project"}, "ground_state": {"method": "r²SCAN+rVV10", "program": "dft", "energy_above_hull_meV_per_atom": 0, "magnetic_order": "none"}, "notes_on_the_results": {"notes": ["The bands have a gap of 2.07 eV, against a gap of 2.07 eV without spin–orbit coupling.", "Within 0.3 eV of their bottom, the conduction bands have minima at the zone-boundary point k = (0.5, 0.5, −0.5) (one valley). Here k is in the reciprocal axes of the conventional cell. Valleys with a barrier of under 15 meV between them count as one. Where two bands cross, the interpolation can make the crossing look like a valley.", "The sums count the calculated bands' states within 1.2 eV of the band edges, with BoltzTraP2's limit on the Fermi function's argument (fd._FD_XMAX) set to 60. For the second set, our script finds the mean squared velocity at each energy in bins of 0.005 meV, on up to eight randomly shifted k-meshes.", "BoltzTraP2 interpolated the bands from 1,620 k-points that symmetry leaves distinct, and misses further points near the edges by about 1 meV. The crystal's lattice planes lie up to 8.4 Å apart, so each k-point near a band edge was put on a line of 16 across the zone, at right angles to those planes. As a check, the sums were repeated with lines of half as many, and with a Fourier series that is smoother from one line to the next, each time with other random shifts. That changes the given tables of Seebeck coefficients and conductivities by 1% or less, with a coefficient's size taken as at least 86 μV/K and at most 500.", "The undoped values hang on the gap, and the coefficient above all on the assumption that electrons and holes have the same relaxation time. At 900 K they hold only for a perfect crystal, since a real one's defects can outnumber so few carriers. At 300 and 600 K so few carriers cross the gap that they aren't given.", "The highest power factor is sought among the dopings of 10¹⁷ to 10²¹ per cm³ that give the coefficient the carriers' own sign, and leave the Fermi level within 0.5 eV of the gap. At 900 K it is still rising at one of those limits.", "The remaining notes are on the crystal's structure and ground state.", "Learned potentials relaxed some other structures of this formula and put them higher, and DFT didn't calculate them, so one may still be lower."]}, "run_times": {"this_property": ["r²SCAN single point (10 atoms, 80 k-points): 10 s on 4 vCPUs (AMD EPYC).", "r²SCAN single point (10 atoms, 288 k-points): 9 s on 16 vCPUs (AMD EPYC).", "r²SCAN single point with band energies (10 atoms, 80 k-points, bands at 234 k-points): 8 s on 16 vCPUs (AMD EPYC).", "r²SCAN single point with band energies, 2 runs (10 atoms, 80 k-points): 25 s (bands at 15 k-points) and 29 s (bands at 44 k-points) on 4 vCPUs (Intel Xeon).", "r²SCAN+SOC single point with band energies, 3 runs (10 atoms, 80 k-points): from 24 s (bands at 146 k-points) to 37 s (bands at 267 k-points) on 16 vCPUs (AMD EPYC), summing to 97 s.", "r²SCAN+SOC single point with band energies, 4 runs (10 atoms, 80 k-points): from 24 s (bands at 238 k-points) to 30 s (bands at 239 k-points) on 16 vCPUs (Intel Xeon), summing to 1.8 min.", "BoltzTraP2, band interpolation and Boltzmann transport, 3 runs (10 atoms, 9 bands): from 31 s (968 irreducible k-points) to 47 s (1,620 irreducible k-points) on 4 vCPUs (AMD EPYC), summing to 1.9 min.", "BoltzTraP2, band interpolation and search for valleys (10 atoms, 9 bands, 671 irreducible k-points): 11 s on 4 vCPUs (AMD EPYC).", "Together these used 72 vCPU-minutes."]}}